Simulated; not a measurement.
{"formula": "La3NiAl3Ge2", "space_group": "P-62m", "property": "electric field gradients and quadrupole couplings", "method": {"name": "r²SCAN", "program": "our DFT code", "known_error": "In our tests on 74 crystals, none a known magnet or with a U, 83 quadrupole couplings lay typically 10% from the measured ones, but small ones can be far off, and in four salts with nearly degenerate d orbitals Fe's Mössbauer splittings were mostly 1.6 to 3 times too large."}, "notes": ["The gradients are for atoms at rest. Vzz is the tensor's principal value of largest size. A coupling is the size of eQVzz/h, for the isotope's tabulated quadrupole moment Q (Stone, IAEA, INDC(NDS)-0833, 2021).", "The gradient at Ni is less sure than the known error says. In our repeats of gradients over 0.3 × 10²¹ V/m² that passed our other checks, our DFT code's and VASP's sizes differed by over a quarter at 17 of 48 sites of Ni and 12 of 44 of Ir, against 4% of all others.", "The gradients are those of the magnetic state, whose order, uneven filling of the orbitals or slight distortion can give a site a gradient or an asymmetry that the structure's symmetry forbids. Where it makes a site's atoms differ, the largest is given. An NQR line leaves out the hyperfine field of that order, which would split it."], "caution": "Some of these results are doubtful; see the notes after them.", "structure": {"cell": {"a": 7.288, "c": 4.363}, "sites": [["La", "3f", 0.4013, 0, 0], ["Ni", "1a", 0, 0, 0], ["Al", "3g", 0.7824, 0, 0.5], ["Ge", "2d", "1/3", "2/3", 0.5]], "relaxed_in": "r²SCAN", "starting_structure": "a calculated one from the Alexandria database"}, "values": {"sites": {"La": {"Vzz_1e21_V_per_m2": 5.43, "asymmetry": 0.43, "isotope": "139La", "quadrupole_coupling_size_MHz": 27.1, "highest_NQR_line_MHz": 5.69}, "Ni": {"Vzz_1e21_V_per_m2": 2.64, "asymmetry": 0.2, "isotope": "61Ni", "quadrupole_coupling_size_MHz": 10.3, "highest_NQR_line_MHz": 5.2}, "Al": {"Vzz_1e21_V_per_m2": -1.69, "asymmetry": 0.51, "Vzz_axis": "along c", "isotope": "27Al", "quadrupole_coupling_size_MHz": 5.99, "highest_NQR_line_MHz": 1.72}, "Ge": {"Vzz_1e21_V_per_m2": -14.1, "asymmetry": 0.01, "isotope": "73Ge", "quadrupole_coupling_size_MHz": 66.6, "highest_NQR_line_MHz": 11.1}}}, "ground_state": {"method": "r²SCAN", "program": "our DFT code", "energy_above_hull_meV_per_atom": 87, "magnetic_order": "antiferromagnetic"}, "notes_on_the_results": {"notes": ["By Löwdin's projections, Al's p orbital along the axis of Vzz holds 0.85 electrons, and the two across it 0.67 each on average. These counts move charge from anions to cations, so they compare only between sites with like neighbours, and to about 0.03 electron. In our tests an imbalance of under 0.2 electron followed the gradient poorly.", "At La, Ni and Ge, a coarser mesh of k-points may change the gradient by up to a quarter, or by 0.04 × 10²¹ V/m² where it is small.", "The remaining notes are on the crystal's structure and ground state.", "DFT often gives a metal weak moments that the real one lacks, so this one's may not be real."]}, "run_times": {"this_property": ["Our DFT code, r²SCAN single point with electric field gradients, 2 runs (18 atoms, spin-polarised): 79 s (240 k-points) and 2.7 min (480 k-points) on 16 vCPUs (AMD EPYC).", "Our DFT code, r²SCAN single point (18 atoms, 288 k-points, spin-polarised): 2.3 min on 16 vCPUs (AMD EPYC).", "Together these used 1.7 vCPU-hours."]}}